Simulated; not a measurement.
{"formula": "FeSc2NpO8", "space_group": "Cmmm", "property": "electric field gradients and quadrupole couplings", "method": {"name": "r²SCAN+U (U = 2.5 eV on Fe and 1 eV on Np)", "program": "dft", "known_error": "In our tests on 74 crystals, none a known magnet or with a U, 83 quadrupole couplings lay typically 10% from the measured ones, but small ones can be far off, and in four salts with nearly degenerate d orbitals Fe's Mössbauer splittings were mostly 1.6 to 3 times too large."}, "notes": ["The gradients are for atoms at rest. Vzz is the tensor's principal value of largest size. A coupling is the size of eQVzz/h, for the isotope's tabulated quadrupole moment Q (Stone, IAEA, INDC(NDS)-0833, 2021). A site's number counts its element's sites in the structure's order.", "Spin–orbit coupling is left out, which can move the gradients at and beside Np. In our tests it moved some heavy elements' by next to nothing, and Bi's in Bi₂Se₃ by over half.", "The gradients are those of the magnetic state, whose order, uneven filling of the orbitals or slight distortion can give a site a gradient or an asymmetry that the structure's symmetry forbids. Where it makes a site's atoms differ, the largest is given. An NQR line leaves out the hyperfine field of that order, which would split it.", "The remaining notes are on the crystal's structure and ground state.", "In our tests on oxides, the gap in r²SCAN with a U missed measured ones by 0.5 eV on average, and was about as often too wide as too narrow.", "With spin–orbit coupling a gap in r²SCAN+U is usually too narrow, so it needn't be nearer the real one than the gap without.", "r²SCAN+U can choose the wrong magnetic order, or give one to a crystal that really has none."], "caution": "Some of these results are doubtful; see the notes after them.", "values": {"sites": {"Fe": {"Vzz_1e21_V_per_m2": -9.27, "asymmetry": 0.49}, "Sc": {"Vzz_1e21_V_per_m2": -2.77, "asymmetry": 0.62, "Vzz_axis": "along c", "isotope": "45Sc", "quadrupole_coupling_size_MHz": 14.7, "highest_NQR_line_MHz": 3.03}, "Np": {"Vzz_1e21_V_per_m2": null}, "O1": {"Vzz_1e21_V_per_m2": 3.21, "asymmetry": 0.24, "isotope": "17O", "quadrupole_coupling_size_MHz": 1.99, "highest_NQR_line_MHz": 0.59}, "O2": {"Vzz_1e21_V_per_m2": 4.25, "asymmetry": 0.04, "isotope": "17O", "quadrupole_coupling_size_MHz": 2.63, "highest_NQR_line_MHz": 0.788}, "O3": {"Vzz_1e21_V_per_m2": -4.34, "asymmetry": 0.7, "isotope": "17O", "quadrupole_coupling_size_MHz": 2.69, "highest_NQR_line_MHz": 0.747}}}, "structure": {"cell": {"a": 6.608, "b": 6.871, "c": 6.443}, "sites": [["Fe", "2a", 0, 0, 0], ["Sc", "4l", 0, 0.5, 0.2316], ["Np", "2d", 0, 0, 0.5], ["O", "4g", 0.2947, 0, 0], ["O", "4h", 0.2997, 0, 0.5], ["O", "8n", 0, 0.1889, 0.2581]], "relaxed_in": "r²SCAN+U (U = 2.5 eV on Fe and 1 eV on Np)", "starting_structure": "a calculated one from the Alexandria database"}, "ground_state": {"method": "r²SCAN+U", "program": "dft", "energy_above_hull_meV_per_atom": 110, "magnetic_order": "antiferromagnetic"}, "notes_on_the_results": {"notes": ["In 10²¹ V/m², Vzz comes out as +43.7 (asymmetry 0.86) at Np. That isn't given as a value, since the f shell may be partly filled, and this calculation can't be relied on for which of its orbitals are filled.", "Where the asymmetry is near 1, Vzz's sign and axis say little."]}, "run_times": {"this_property": ["r²SCAN+U single point with electric field gradients (24 atoms, 128 k-points, spin-polarised): 41 s on 16 vCPUs (Intel Xeon)."]}}